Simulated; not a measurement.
{"material": "amorphous Si₀.₆Pr₀.₄O₁.₈ on GaN", "family": "amorphous insulators on GaN and silicon carbide", "design": {"channel": "GaN", "host": "Si", "guest": "Pr", "share": 0.4, "nitrogen": 0}, "what": "one periodic stack of amorphous Si₀.₆Pr₀.₄O₁.₈ and GaN(0001), with two interfaces", "formula": "Ga120Pr16H18N120O81Si24", "method": "Quenched from the melt with the learned potential PET-MAD, and partly relaxed in r²SCAN (our DFT code) with the channel's inner planes held. The barriers use this stack's line-up, HSE06 edges for the channel, and dielectric-dependent PBE0 edges for the vibrating glass. The channel is two mirrored halves, whose backs are capped with hydrogen and face each other across a gap.", "check_against_measurements": {"summary": "Barriers for holes were compared with 18 photoemission values from three groups, mostly of simple oxides on GaN. A change of insulator within one group's values was 0.63 eV off, against 1.03 eV for predicting no change, but among the metal oxides alone it was hardly better than predicting no change. Barriers for electrons failed the same check (1.6 eV off, no better than no change), and oxynitrides, the interface's own dipole and the other properties are unchecked.", "properties": {"barrier for holes": {"bar": "missed, with an error in a change of 0.63 eV, where 0.5 was allowed and predicting no change gives 1.03", "least_change_taken_as_resolved": "0.65 eV"}}, "failed": {"barrier for electrons": "an error in a change of 1.63 eV, against a bar of 0.50 and 1.60 for predicting no change"}}, "known_limit": "Against 12 measured cases on GaN and SiC, ten of this method's conduction edges were within about 0.8 eV, as often high as low. MgO's was about 3 eV too low, and that of an oxide of Al and Ti 1.5 eV too high. So a change in the barrier for electrons between insulators was no better than predicting none. Where our DFT code holds a lanthanide's 4f shell in the core, it uses pslibrary's PAW files with an added f projector. That projector was set by agreement with VASP, so a repeat in VASP isn't wholly independent.", "caveats": ["The learned potential treated Pr as La. DFT has Pr with its 4f shell in the core, so the edges leave out any 4f levels.", "By our own rule, a cell is partly crystallised if its cations' strongest Bragg peak is over half a perfect crystal's. Glassy ones have 0.15 to 0.4 of it, and some lie between.", "The hybrid's gaps of these glasses can miss those of real films by about 2 eV either way. Silica's is 9.9 eV against a measured 8.9 (Afanas'ev and Stesmans, 2000), and MgO's barriers on GaN are 2.3 eV for holes and 0.1 for electrons, against a measured 1.2 and 2.8 (Supardan and colleagues, 2019)."], "against_photoemission": "This very pair wasn't compared. In the check's SiO₂ on GaN, the barrier for holes is within 0.1 eV of the median of 2 series of measurements (whose values span 1.2 eV). This design may miss by another amount.", "quench_ps": 13.8, "partly_crystallised": false, "strongest_bragg_peak_of_the_cations": 0.195, "barriers_ev": {"electrons": 2.64, "holes": 1.395}, "r2scan_gap_at_one_k_point_ev": 2.362, "largest_force_left_ev_angstrom": 0.07, "structure_from_learned_potential": {"lattice_angstrom": [[9.567, 5.524, 0.0], [-9.567, 5.524, 0.0], [0.0, 0.0, 48.051]], "sites_fractional": [["Ga", 0.0001, 0.4987, 0.5843], ["Ga", 0.166, 0.8312, 0.5827], ["Ga", 0.0043, 0.0003, 0.5813], ["Ga", 0.1679, 0.3306, 0.5839], ["Ga", 0.334, 0.6626, 0.5823], ["Ga", 0.3337, 0.1649, 0.583], ["Ga", 0.5011, 0.4959, 0.5857], ["Ga", 0.6728, 0.8333, 0.5804], ["Ga", 0.4978, 0.9977, 0.5818], ["Ga", 0.6643, 0.3278, 0.5893], ["Ga", 0.8352, 0.6609, 0.5837], ["Ga", 0.8324, 0.1644, 0.5836], ["N", 0.1671, 0.6652, 0.5704], ["N", 0.3313, 0.9973, 0.5691], ["N", 0.1698, 0.1681, 0.57], ["N", 0.3357, 0.4964, 0.5702], ["N", 0.5013, 0.8306, 0.5707], ["N", 0.5024, 0.3307, 0.5718], ["N", 0.6683, 0.6626, 0.5708], ["N", 0.8369, 0.0019, 0.5688], ["N", 0.6664, 0.1652, 0.5715], ["N", 0.8301, 0.4895, 0.5713], ["N", 0.0004, 0.8314, 0.57], ["N", 0.9997, 0.3309, 0.5712], ["Ga", 0.1662, 0.6663, 0.5297], ["Ga", 0.3327, 0.9998, 0.5291], ["Ga", 0.1676, 0.1676, 0.5294], ["Ga", 0.3342, 0.499, 0.5299], ["Ga", 0.4998, 0.833, 0.5294], ["Ga", 0.5015, 0.3334, 0.5308], ["Ga", 0.6667, 0.6649, 0.5299], ["Ga", 0.8341, 0.0011, 0.5288], ["Ga", 0.6672, 0.1681, 0.5305], ["Ga", 0.8322, 0.4972, 0.5306], ["Ga", 0.9998, 0.8326, 0.5295], ["Ga", 0.0, 0.3332, 0.5302], ["N", 0.0, 0.5, 0.5165], ["N", 0.1667, 0.8333, 0.5165], ["N", 0.0, 0.0, 0.5165], ["N", 0.1667, 0.3333, 0.5165], ["N", 0.3333, 0.6667, 0.5165], ["N", 0.3333, 0.1667, 0.5165], ["N", 0.5, 0.5, 0.5165], ["N", 0.6667, 0.8333, 0.5165], ["N", 0.5, 0.0, 0.5165], ["N", 0.6667, 0.3333, 0.5165], ["N", 0.8333, 0.6667, 0.5165], ["N", 0.8333, 0.1667, 0.5165], ["Ga", 0.0, 0.5, 0.4758], ["Ga", 0.1667, 0.8333, 0.4758], ["Ga", 0.0, 0.0, 0.4758], ["Ga", 0.1667, 0.3333, 0.4758], ["Ga", 0.3333, 0.6667, 0.4758], ["Ga", 0.3333, 0.1667, 0.4758], ["Ga", 0.5, 0.5, 0.4758], ["Ga", 0.6667, 0.8333, 0.4758], ["Ga", 0.5, 0.0, 0.4758], ["Ga", 0.6667, 0.3333, 0.4758], ["Ga", 0.8333, 0.6667, 0.4758], ["Ga", 0.8333, 0.1667, 0.4758], ["N", 0.1667, 0.6667, 0.4625], ["N", 0.3333, 1.0, 0.4625], ["N", 0.1667, 0.1667, 0.4625], ["N", 0.3333, 0.5, 0.4625], ["N", 0.5, 0.8333, 0.4625], ["N", 0.5, 0.3333, 0.4625], ["N", 0.6667, 0.6667, 0.4625], ["N", 0.8333, 1.0, 0.4625], ["N", 0.6667, 0.1667, 0.4625], ["N", 0.8333, 0.5, 0.4625], ["N", 0.0, 0.8333, 0.4625], ["N", 1.0, 0.3333, 0.4625], ["Ga", 0.1667, 0.6667, 0.4218], ["Ga", 0.3333, 1.0, 0.4218], ["Ga", 0.1667, 0.1667, 0.4218], ["Ga", 0.3333, 0.5, 0.4218], ["Ga", 0.5, 0.8333, 0.4218], ["Ga", 0.5, 0.3333, 0.4218], ["Ga", 0.6667, 0.6667, 0.4218], ["Ga", 0.8333, 1.0, 0.4218], ["Ga", 0.6667, 0.1667, 0.4218], ["Ga", 0.8333, 0.5, 0.4218], ["Ga", 0.0, 0.8333, 0.4218], ["Ga", 1.0, 0.3333, 0.4218], ["N", 0.0, 0.5, 0.4084], ["N", 0.1667, 0.8333, 0.4084], ["N", 0.0, 0.0, 0.4084], ["N", 0.1667, 0.3333, 0.4084], ["N", 0.3333, 0.6667, 0.4084], ["N", 0.3333, 0.1667, 0.4084], ["N", 0.5, 0.5, 0.4084], ["N", 0.6667, 0.8333, 0.4084], ["N", 0.5, 0.0, 0.4084], ["N", 0.6667, 0.3333, 0.4084], ["N", 0.8333, 0.6667, 0.4084], ["N", 0.8333, 0.1667, 0.4084], ["Ga", 0.0, 0.5, 0.3677], ["Ga", 0.1667, 0.8333, 0.3677], ["Ga", 0.0, 0.0, 0.3677], ["Ga", 0.1667, 0.3333, 0.3677], ["Ga", 0.3333, 0.6667, 0.3677], ["Ga", 0.3333, 0.1667, 0.3677], ["Ga", 0.5, 0.5, 0.3677], ["Ga", 0.6667, 0.8333, 0.3677], ["Ga", 0.5, 0.0, 0.3677], ["Ga", 0.6667, 0.3333, 0.3677], ["Ga", 0.8333, 0.6667, 0.3677], ["Ga", 0.8333, 0.1667, 0.3677], ["N", 0.1667, 0.6667, 0.3544], ["N", 0.3333, 1.0, 0.3544], ["N", 0.1667, 0.1667, 0.3544], ["N", 0.3333, 0.5, 0.3544], ["N", 0.5, 0.8333, 0.3544], ["N", 0.5, 0.3333, 0.3544], ["N", 0.6667, 0.6667, 0.3544], ["N", 0.8333, 1.0, 0.3544], ["N", 0.6667, 0.1667, 0.3544], ["N", 0.8333, 0.5, 0.3544], ["N", 0.0, 0.8333, 0.3544], ["N", 1.0, 0.3333, 0.3544], ["H", 0.3333, 1.0, 0.3332], ["H", 0.1667, 0.1667, 0.3332], ["H", 0.3333, 0.5, 0.3332], ["H", 0.5, 0.8333, 0.3332], ["H", 0.6667, 0.6667, 0.3332], ["H", 0.6667, 0.1667, 0.3332], ["H", 0.8333, 0.5, 0.3332], ["H", 0.0, 0.8333, 0.3332], ["H", 1.0, 0.3333, 0.3332], ["Ga", 0.0004, 0.504, 1.0], ["Ga", 0.1656, 0.8328, 0.0027], ["Ga", 0.0006, 0.9969, 0.9993], ["Ga", 0.1614, 0.3292, 0.9997], ["Ga", 0.3346, 0.6634, 0.0017], ["Ga", 0.3346, 0.1661, 0.9996], ["Ga", 0.4947, 0.4971, 0.0007], ["Ga", 0.6667, 0.835, 0.9986], ["Ga", 0.4976, 0.9953, 0.0019], ["Ga", 0.6655, 0.3353, 0.0024], ["Ga", 0.8338, 0.6676, 0.9995], ["Ga", 0.8324, 0.1671, 0.9982], ["N", 0.1685, 0.6657, 0.0137], ["N", 0.3328, 0.0005, 0.0136], ["N", 0.1678, 0.1653, 0.0126], ["N", 0.3289, 0.4949, 0.0139], ["N", 0.5011, 0.8307, 0.0146], ["N", 0.4977, 0.3325, 0.0144], ["N", 0.6648, 0.6662, 0.0115], ["N", 0.8329, 0.0009, 0.0122], ["N", 0.6649, 0.1655, 0.0126], ["N", 0.8333, 0.501, 0.0138], ["N", 0.9984, 0.832, 0.0145], ["N", 0.9961, 0.3344, 0.0127], ["Ga", 0.1669, 0.666, 0.0544], ["Ga", 0.3334, 0.0007, 0.0544], ["Ga", 0.1669, 0.1664, 0.0536], ["Ga", 0.3326, 0.4989, 0.0543], ["Ga", 0.5007, 0.8327, 0.0546], ["Ga", 0.4992, 0.333, 0.0546], ["Ga", 0.6668, 0.667, 0.0533], ["Ga", 0.8333, 0.0002, 0.0533], ["Ga", 0.6673, 0.1665, 0.0539], ["Ga", 0.834, 0.5009, 0.0543], ["Ga", 0.9993, 0.8334, 0.0545], ["Ga", 0.9993, 0.3334, 0.0536], ["N", 0.0, 0.5, 0.0674], ["N", 0.1667, 0.8333, 0.0674], ["N", 0.0, 0.0, 0.0674], ["N", 0.1667, 0.3333, 0.0674], ["N", 0.3333, 0.6667, 0.0674], ["N", 0.3333, 0.1667, 0.0674], ["N", 0.5, 0.5, 0.0674], ["N", 0.6667, 0.8333, 0.0674], ["N", 0.5, 0.0, 0.0674], ["N", 0.6667, 0.3333, 0.0674], ["N", 0.8333, 0.6667, 0.0674], ["N", 0.8333, 0.1667, 0.0674], ["Ga", 0.0, 0.5, 0.1081], ["Ga", 0.1667, 0.8333, 0.1081], ["Ga", 0.0, 0.0, 0.1081], ["Ga", 0.1667, 0.3333, 0.1081], ["Ga", 0.3333, 0.6667, 0.1081], ["Ga", 0.3333, 0.1667, 0.1081], ["Ga", 0.5, 0.5, 0.1081], ["Ga", 0.6667, 0.8333, 0.1081], ["Ga", 0.5, 0.0, 0.1081], ["Ga", 0.6667, 0.3333, 0.1081], ["Ga", 0.8333, 0.6667, 0.1081], ["Ga", 0.8333, 0.1667, 0.1081], ["N", 0.1667, 0.6667, 0.1214], ["N", 0.3333, 1.0, 0.1214], ["N", 0.1667, 0.1667, 0.1214], ["N", 0.3333, 0.5, 0.1214], ["N", 0.5, 0.8333, 0.1214], ["N", 0.5, 0.3333, 0.1214], ["N", 0.6667, 0.6667, 0.1214], ["N", 0.8333, 1.0, 0.1214], ["N", 0.6667, 0.1667, 0.1214], ["N", 0.8333, 0.5, 0.1214], ["N", 0.0, 0.8333, 0.1214], ["N", 1.0, 0.3333, 0.1214], ["Ga", 0.1667, 0.6667, 0.1622], ["Ga", 0.3333, 1.0, 0.1622], ["Ga", 0.1667, 0.1667, 0.1622], ["Ga", 0.3333, 0.5, 0.1622], ["Ga", 0.5, 0.8333, 0.1622], ["Ga", 0.5, 0.3333, 0.1622], ["Ga", 0.6667, 0.6667, 0.1622], ["Ga", 0.8333, 1.0, 0.1622], ["Ga", 0.6667, 0.1667, 0.1622], ["Ga", 0.8333, 0.5, 0.1622], ["Ga", 0.0, 0.8333, 0.1622], ["Ga", 1.0, 0.3333, 0.1622], ["N", 0.0, 0.5, 0.1755], ["N", 0.1667, 0.8333, 0.1755], ["N", 0.0, 0.0, 0.1755], ["N", 0.1667, 0.3333, 0.1755], ["N", 0.3333, 0.6667, 0.1755], ["N", 0.3333, 0.1667, 0.1755], ["N", 0.5, 0.5, 0.1755], ["N", 0.6667, 0.8333, 0.1755], ["N", 0.5, 0.0, 0.1755], ["N", 0.6667, 0.3333, 0.1755], ["N", 0.8333, 0.6667, 0.1755], ["N", 0.8333, 0.1667, 0.1755], ["Ga", 0.0, 0.5, 0.2162], ["Ga", 0.1667, 0.8333, 0.2162], ["Ga", 0.0, 0.0, 0.2162], ["Ga", 0.1667, 0.3333, 0.2162], ["Ga", 0.3333, 0.6667, 0.2162], ["Ga", 0.3333, 0.1667, 0.2162], ["Ga", 0.5, 0.5, 0.2162], ["Ga", 0.6667, 0.8333, 0.2162], ["Ga", 0.5, 0.0, 0.2162], ["Ga", 0.6667, 0.3333, 0.2162], ["Ga", 0.8333, 0.6667, 0.2162], ["Ga", 0.8333, 0.1667, 0.2162], ["N", 0.1667, 0.6667, 0.2295], ["N", 0.3333, 1.0, 0.2295], ["N", 0.1667, 0.1667, 0.2295], ["N", 0.3333, 0.5, 0.2295], ["N", 0.5, 0.8333, 0.2295], ["N", 0.5, 0.3333, 0.2295], ["N", 0.6667, 0.6667, 0.2295], ["N", 0.8333, 1.0, 0.2295], ["N", 0.6667, 0.1667, 0.2295], ["N", 0.8333, 0.5, 0.2295], ["N", 0.0, 0.8333, 0.2295], ["N", 1.0, 0.3333, 0.2295], ["H", 0.3333, 1.0, 0.2508], ["H", 0.1667, 0.1667, 0.2508], ["H", 0.3333, 0.5, 0.2508], ["H", 0.5, 0.8333, 0.2508], ["H", 0.6667, 0.6667, 0.2508], ["H", 0.6667, 0.1667, 0.2508], ["H", 0.8333, 0.5, 0.2508], ["H", 0.0, 0.8333, 0.2508], ["H", 1.0, 0.3333, 0.2508], ["O", 0.1221, 0.6118, 0.7071], ["O", 0.8505, 0.9801, 0.6637], ["O", 0.3599, 0.1299, 0.8965], ["O", 0.5368, 0.6298, 0.7004], ["O", 0.6445, 0.8461, 0.9596], ["O", 0.6522, 0.7896, 0.8437], ["Pr", 0.3281, 0.3546, 0.7386], ["O", 0.4661, 0.4517, 0.9625], ["O", 0.1575, 0.1888, 0.9109], ["O", 0.0447, 0.4116, 0.9109], ["Pr", 0.0025, 0.677, 0.6534], ["O", 0.6884, 0.0129, 0.7747], ["Si", 0.1114, 0.365, 0.7989], ["O", 0.4423, 0.5205, 0.8518], ["O", 0.8528, 0.3677, 0.7328], ["Pr", 0.9301, 0.603, 0.7433], ["Pr", 0.197, 0.1367, 0.6709], ["O", 0.3251, 0.6327, 0.6209], ["Pr", 0.9544, 0.7292, 0.8707], ["Si", 0.5274, 0.2481, 0.897], ["Si", 0.6083, 0.6223, 0.8439], ["O", 0.1242, 0.1092, 0.7224], ["O", 0.6515, 0.7091, 0.7512], ["O", 0.5046, 0.8573, 0.6701], ["O", 0.1597, 0.8615, 0.8016], ["O", 0.1975, 0.5151, 0.6663], ["O", 0.8195, 0.1278, 0.6228], ["O", 0.1467, 0.8937, 0.7476], ["O", 0.4157, 0.1209, 0.8309], ["Si", 0.5247, 0.9326, 0.7665], ["O", 0.0166, 0.5547, 0.8671], ["O", 0.0347, 0.7229, 0.9174], ["O", 0.1866, 0.8487, 0.6221], ["O", 0.1912, 0.4429, 0.8679], ["O", 0.6197, 0.3668, 0.8134], ["O", 0.5132, 0.9162, 0.7334], ["Si", 0.5061, 0.3367, 0.9516], ["Pr", 0.9119, 0.1477, 0.7376], ["Pr", 0.9186, 0.0529, 0.93], ["O", 0.3427, 0.0205, 0.6652], ["O", 0.9983, 0.9875, 0.9619], ["O", 0.0949, 0.3426, 0.7087], ["Pr", 0.5952, 0.4225, 0.662], ["O", 0.6546, 0.3585, 0.9637], ["Si", 0.0404, 0.4317, 0.8773], ["O", 0.3677, 0.6634, 0.9634], ["O", 0.0934, 0.296, 0.7691], ["O", 0.9261, 0.4159, 0.6797], ["Si", 0.2171, 0.1332, 0.8868], ["Si", 0.2833, 0.3947, 0.85], ["O", 0.3806, 0.3148, 0.688], ["Pr", 0.7447, 0.8349, 0.789], ["Si", 0.1133, 0.0253, 0.7512], ["Si", 0.8432, 0.2092, 0.8373], ["O", 0.6932, 0.1954, 0.8328], ["O", 0.0217, 0.8827, 0.6769], ["Pr", 0.8241, 0.3388, 0.933], ["O", 0.4558, 0.7756, 0.7833], ["Pr", 0.1945, 0.0648, 0.8201], ["O", 0.1301, 0.9815, 0.8731], ["O", 0.8243, 0.0539, 0.837], ["Pr", 0.266, 0.4463, 0.9295], ["Si", 0.6794, 0.6852, 0.7196], ["O", 0.6563, 0.2869, 0.6888], ["Pr", 0.3243, 0.9434, 0.9286], ["Si", 0.1821, 0.4958, 0.6324], ["Si", 0.7992, 0.3079, 0.702], ["Si", 0.2382, 0.8727, 0.7732], ["Si", 0.3254, 0.995, 0.6322], ["O", 0.7868, 0.1559, 0.6991], ["O", 0.7188, 0.6083, 0.8627], ["O", 0.9093, 0.2778, 0.8676], ["O", 0.1424, 0.3267, 0.962], ["O", 0.8005, 0.8474, 0.7092], ["O", 0.7624, 0.7023, 0.663], ["O", 0.9154, 0.8812, 0.8337], ["O", 0.1704, 0.3506, 0.6226], ["O", 0.8765, 0.6461, 0.6194], ["O", 0.7551, 0.5912, 0.715], ["Pr", 0.3794, 0.735, 0.7086], ["O", 0.1537, 0.8174, 0.964], ["O", 0.2335, 0.1345, 0.7719], ["O", 0.9945, 0.0186, 0.6193], ["O", 0.5257, 0.3669, 0.9178], ["O", 0.4626, 0.9927, 0.6198], ["O", 0.2142, 0.7185, 0.7629], ["O", 0.3104, 0.1276, 0.621], ["O", 0.507, 0.411, 0.7679], ["O", 0.4378, 0.8183, 0.9195], ["O", 0.4687, 0.9441, 0.9646], ["O", 0.6505, 0.3057, 0.6273], ["Si", 0.5733, 0.2411, 0.8351], ["O", 0.2759, 0.2539, 0.8623], ["Si", 0.3035, 0.6429, 0.7738], ["Si", 0.0071, 0.6905, 0.9502], ["O", 0.382, 0.1782, 0.9606], ["O", 0.8652, 0.6798, 0.9617], ["O", 0.6131, 0.5953, 0.8102], ["O", 0.9969, 0.5403, 0.961], ["O", 0.8302, 0.1793, 0.9594], ["Si", 0.8141, 0.9165, 0.8529], ["Pr", 0.5397, 0.6925, 0.65], ["Pr", 0.6216, 0.0892, 0.6594], ["O", 0.9602, 0.3071, 0.8142], ["O", 0.8444, 0.9282, 0.8854], ["O", 0.5899, 0.3064, 0.8669], ["O", 0.2044, 0.536, 0.7979], ["O", 0.6003, 0.176, 0.9134], ["O", 0.7887, 0.567, 0.7788], ["Si", 0.6299, 0.4782, 0.7903], ["O", 0.9572, 0.9706, 0.7638], ["O", 0.3254, 0.5668, 0.7477], ["Si", 0.0835, 0.4634, 0.6928], ["O", 0.7079, 0.8594, 0.6189], ["Si", 0.4895, 0.8162, 0.9507], ["Si", 0.8489, 0.0004, 0.6301], ["Si", 0.8622, 0.8495, 0.6784], ["O", 0.5139, 0.5009, 0.6238], ["O", 0.0495, 0.5121, 0.6225], ["O", 0.4072, 0.9786, 0.7745], ["O", 0.2114, 0.3307, 0.8197]]}, "structure_after_r2scan": {"lattice_angstrom": [[9.567, 5.524, 0.0], [-9.567, 5.524, 0.0], [0.0, 0.0, 48.051]], "sites_fractional": [["Ga", 0.9994, 0.5005, 0.5844], ["Ga", 0.1658, 0.8323, 0.5828], ["Ga", 0.0031, 0.0017, 0.5818], ["Ga", 0.167, 0.3334, 0.5844], ["Ga", 0.3339, 0.6647, 0.5823], ["Ga", 0.332, 0.1666, 0.5834], ["Ga", 0.5, 0.498, 0.5867], ["Ga", 0.6713, 0.8339, 0.5807], ["Ga", 0.4968, 0.9998, 0.5823], ["Ga", 0.6628, 0.3296, 0.5898], ["Ga", 0.8333, 0.6617, 0.5846], ["Ga", 0.8311, 0.1658, 0.5837], ["N", 0.1669, 0.6668, 0.5703], ["N", 0.3305, 0.9992, 0.5693], ["N", 0.1683, 0.1701, 0.5703], ["N", 0.3348, 0.4979, 0.5704], ["N", 0.5008, 0.8331, 0.5707], ["N", 0.501, 0.3324, 0.5722], ["N", 0.6673, 0.6638, 0.5709], ["N", 0.8357, 0.0029, 0.5689], ["N", 0.6654, 0.1668, 0.5716], ["N", 0.8296, 0.4914, 0.5715], ["N", 0.9996, 0.8324, 0.5705], ["N", 0.9988, 0.3323, 0.5714], ["Ga", 0.1662, 0.6665, 0.5297], ["Ga", 0.3326, 0.0001, 0.5293], ["Ga", 0.1676, 0.168, 0.5297], ["Ga", 0.3342, 0.499, 0.5301], ["Ga", 0.4998, 0.8334, 0.5296], ["Ga", 0.5014, 0.3339, 0.5312], ["Ga", 0.6665, 0.6649, 0.5302], ["Ga", 0.834, 0.0012, 0.529], ["Ga", 0.667, 0.1684, 0.5307], ["Ga", 0.832, 0.4975, 0.5309], ["Ga", 0.9995, 0.8326, 0.5299], ["Ga", 0.0, 0.3334, 0.5304], ["N", 0.0, 0.5, 0.5165], ["N", 0.1667, 0.8333, 0.5165], ["N", 0.0, 0.0, 0.5165], ["N", 0.1667, 0.3333, 0.5165], ["N", 0.3333, 0.6667, 0.5165], ["N", 0.3333, 0.1667, 0.5165], ["N", 0.5, 0.5, 0.5165], ["N", 0.6667, 0.8333, 0.5165], ["N", 0.5, 0.0, 0.5165], ["N", 0.6667, 0.3333, 0.5165], ["N", 0.8333, 0.6667, 0.5165], ["N", 0.8333, 0.1667, 0.5165], ["Ga", 0.0, 0.5, 0.4758], ["Ga", 0.1667, 0.8333, 0.4758], ["Ga", 0.0, 0.0, 0.4758], ["Ga", 0.1667, 0.3333, 0.4758], ["Ga", 0.3333, 0.6667, 0.4758], ["Ga", 0.3333, 0.1667, 0.4758], ["Ga", 0.5, 0.5, 0.4758], ["Ga", 0.6667, 0.8333, 0.4758], ["Ga", 0.5, 0.0, 0.4758], ["Ga", 0.6667, 0.3333, 0.4758], ["Ga", 0.8333, 0.6667, 0.4758], ["Ga", 0.8333, 0.1667, 0.4758], ["N", 0.1667, 0.6667, 0.4625], ["N", 0.3333, 1.0, 0.4625], ["N", 0.1667, 0.1667, 0.4625], ["N", 0.3333, 0.5, 0.4625], ["N", 0.5, 0.8333, 0.4625], ["N", 0.5, 0.3333, 0.4625], ["N", 0.6667, 0.6667, 0.4625], ["N", 0.8333, 1.0, 0.4625], ["N", 0.6667, 0.1667, 0.4625], ["N", 0.8333, 0.5, 0.4625], ["N", 0.0, 0.8333, 0.4625], ["N", 1.0, 0.3333, 0.4625], ["Ga", 0.1667, 0.6667, 0.4218], ["Ga", 0.3333, 1.0, 0.4218], ["Ga", 0.1667, 0.1667, 0.4218], ["Ga", 0.3333, 0.5, 0.4218], ["Ga", 0.5, 0.8333, 0.4218], ["Ga", 0.5, 0.3333, 0.4218], ["Ga", 0.6667, 0.6667, 0.4218], ["Ga", 0.8333, 1.0, 0.4218], ["Ga", 0.6667, 0.1667, 0.4218], ["Ga", 0.8333, 0.5, 0.4218], ["Ga", 0.0, 0.8333, 0.4218], ["Ga", 1.0, 0.3333, 0.4218], ["N", 0.0, 0.5, 0.4084], ["N", 0.1667, 0.8333, 0.4084], ["N", 0.0, 0.0, 0.4084], ["N", 0.1667, 0.3333, 0.4084], ["N", 0.3333, 0.6667, 0.4084], ["N", 0.3333, 0.1667, 0.4084], ["N", 0.5, 0.5, 0.4084], ["N", 0.6667, 0.8333, 0.4084], ["N", 0.5, 0.0, 0.4084], ["N", 0.6667, 0.3333, 0.4084], ["N", 0.8333, 0.6667, 0.4084], ["N", 0.8333, 0.1667, 0.4084], ["Ga", 0.0, 0.5, 0.3677], ["Ga", 0.1667, 0.8333, 0.3677], ["Ga", 0.0, 0.0, 0.3677], ["Ga", 0.1667, 0.3333, 0.3677], ["Ga", 0.3333, 0.6667, 0.3677], ["Ga", 0.3333, 0.1667, 0.3677], ["Ga", 0.5, 0.5, 0.3677], ["Ga", 0.6667, 0.8333, 0.3677], ["Ga", 0.5, 0.0, 0.3677], ["Ga", 0.6667, 0.3333, 0.3677], ["Ga", 0.8333, 0.6667, 0.3677], ["Ga", 0.8333, 0.1667, 0.3677], ["N", 0.1667, 0.6667, 0.3544], ["N", 0.3333, 1.0, 0.3544], ["N", 0.1667, 0.1667, 0.3544], ["N", 0.3333, 0.5, 0.3544], ["N", 0.5, 0.8333, 0.3544], ["N", 0.5, 0.3333, 0.3544], ["N", 0.6667, 0.6667, 0.3544], ["N", 0.8333, 1.0, 0.3544], ["N", 0.6667, 0.1667, 0.3544], ["N", 0.8333, 0.5, 0.3544], ["N", 0.0, 0.8333, 0.3544], ["N", 1.0, 0.3333, 0.3544], ["H", 0.3333, 1.0, 0.3332], ["H", 0.1667, 0.1667, 0.3332], ["H", 0.3333, 0.5, 0.3332], ["H", 0.5, 0.8333, 0.3332], ["H", 0.6667, 0.6667, 0.3332], ["H", 0.6667, 0.1667, 0.3332], ["H", 0.8333, 0.5, 0.3332], ["H", 0.0, 0.8333, 0.3332], ["H", 1.0, 0.3333, 0.3332], ["Ga", 0.002, 0.5077, 0.9996], ["Ga", 0.1671, 0.8357, 0.0028], ["Ga", 0.0017, 0.9982, 0.9986], ["Ga", 0.1619, 0.3306, 0.9987], ["Ga", 0.3347, 0.6649, 0.0019], ["Ga", 0.3356, 0.1681, 0.9992], ["Ga", 0.4956, 0.4986, 0.0006], ["Ga", 0.6663, 0.8363, 0.9982], ["Ga", 0.4975, 0.997, 0.0014], ["Ga", 0.6668, 0.337, 0.0024], ["Ga", 0.8348, 0.6697, 0.9991], ["Ga", 0.834, 0.1682, 0.9978], ["N", 0.1693, 0.668, 0.0139], ["N", 0.3341, 0.0032, 0.0137], ["N", 0.1688, 0.1674, 0.0124], ["N", 0.3295, 0.496, 0.0137], ["N", 0.5012, 0.8327, 0.0146], ["N", 0.4988, 0.3341, 0.0143], ["N", 0.6656, 0.6678, 0.0114], ["N", 0.8336, 0.0017, 0.0119], ["N", 0.666, 0.1667, 0.0123], ["N", 0.8346, 0.5032, 0.0137], ["N", 0.9991, 0.8335, 0.0145], ["N", 0.9975, 0.3372, 0.0124], ["Ga", 0.1668, 0.6662, 0.0544], ["Ga", 0.3336, 0.0012, 0.0543], ["Ga", 0.167, 0.1667, 0.0532], ["Ga", 0.3323, 0.4986, 0.0541], ["Ga", 0.5008, 0.8331, 0.0545], ["Ga", 0.4991, 0.3331, 0.0545], ["Ga", 0.6669, 0.6674, 0.0532], ["Ga", 0.8334, 0.0003, 0.053], ["Ga", 0.6674, 0.1665, 0.0537], ["Ga", 0.8343, 0.5013, 0.0541], ["Ga", 0.9992, 0.8337, 0.0543], ["Ga", 0.9996, 0.3339, 0.0533], ["N", 0.0, 0.5, 0.0674], ["N", 0.1667, 0.8333, 0.0674], ["N", 0.0, 0.0, 0.0674], ["N", 0.1667, 0.3333, 0.0674], ["N", 0.3333, 0.6667, 0.0674], ["N", 0.3333, 0.1667, 0.0674], ["N", 0.5, 0.5, 0.0674], ["N", 0.6667, 0.8333, 0.0674], ["N", 0.5, 0.0, 0.0674], ["N", 0.6667, 0.3333, 0.0674], ["N", 0.8333, 0.6667, 0.0674], ["N", 0.8333, 0.1667, 0.0674], ["Ga", 0.0, 0.5, 0.1081], ["Ga", 0.1667, 0.8333, 0.1081], ["Ga", 0.0, 0.0, 0.1081], ["Ga", 0.1667, 0.3333, 0.1081], ["Ga", 0.3333, 0.6667, 0.1081], ["Ga", 0.3333, 0.1667, 0.1081], ["Ga", 0.5, 0.5, 0.1081], ["Ga", 0.6667, 0.8333, 0.1081], ["Ga", 0.5, 0.0, 0.1081], ["Ga", 0.6667, 0.3333, 0.1081], ["Ga", 0.8333, 0.6667, 0.1081], ["Ga", 0.8333, 0.1667, 0.1081], ["N", 0.1667, 0.6667, 0.1214], ["N", 0.3333, 1.0, 0.1214], ["N", 0.1667, 0.1667, 0.1214], ["N", 0.3333, 0.5, 0.1214], ["N", 0.5, 0.8333, 0.1214], ["N", 0.5, 0.3333, 0.1214], ["N", 0.6667, 0.6667, 0.1214], ["N", 0.8333, 1.0, 0.1214], ["N", 0.6667, 0.1667, 0.1214], ["N", 0.8333, 0.5, 0.1214], ["N", 0.0, 0.8333, 0.1214], ["N", 1.0, 0.3333, 0.1214], ["Ga", 0.1667, 0.6667, 0.1622], ["Ga", 0.3333, 1.0, 0.1622], ["Ga", 0.1667, 0.1667, 0.1622], ["Ga", 0.3333, 0.5, 0.1622], ["Ga", 0.5, 0.8333, 0.1622], ["Ga", 0.5, 0.3333, 0.1622], ["Ga", 0.6667, 0.6667, 0.1622], ["Ga", 0.8333, 1.0, 0.1622], ["Ga", 0.6667, 0.1667, 0.1622], ["Ga", 0.8333, 0.5, 0.1622], ["Ga", 0.0, 0.8333, 0.1622], ["Ga", 1.0, 0.3333, 0.1622], ["N", 0.0, 0.5, 0.1755], ["N", 0.1667, 0.8333, 0.1755], ["N", 0.0, 0.0, 0.1755], ["N", 0.1667, 0.3333, 0.1755], ["N", 0.3333, 0.6667, 0.1755], ["N", 0.3333, 0.1667, 0.1755], ["N", 0.5, 0.5, 0.1755], ["N", 0.6667, 0.8333, 0.1755], ["N", 0.5, 0.0, 0.1755], ["N", 0.6667, 0.3333, 0.1755], ["N", 0.8333, 0.6667, 0.1755], ["N", 0.8333, 0.1667, 0.1755], ["Ga", 0.0, 0.5, 0.2162], ["Ga", 0.1667, 0.8333, 0.2162], ["Ga", 0.0, 0.0, 0.2162], ["Ga", 0.1667, 0.3333, 0.2162], ["Ga", 0.3333, 0.6667, 0.2162], ["Ga", 0.3333, 0.1667, 0.2162], ["Ga", 0.5, 0.5, 0.2162], ["Ga", 0.6667, 0.8333, 0.2162], ["Ga", 0.5, 0.0, 0.2162], ["Ga", 0.6667, 0.3333, 0.2162], ["Ga", 0.8333, 0.6667, 0.2162], ["Ga", 0.8333, 0.1667, 0.2162], ["N", 0.1667, 0.6667, 0.2295], ["N", 0.3333, 1.0, 0.2295], ["N", 0.1667, 0.1667, 0.2295], ["N", 0.3333, 0.5, 0.2295], ["N", 0.5, 0.8333, 0.2295], ["N", 0.5, 0.3333, 0.2295], ["N", 0.6667, 0.6667, 0.2295], ["N", 0.8333, 1.0, 0.2295], ["N", 0.6667, 0.1667, 0.2295], ["N", 0.8333, 0.5, 0.2295], ["N", 0.0, 0.8333, 0.2295], ["N", 1.0, 0.3333, 0.2295], ["H", 0.3333, 1.0, 0.2508], ["H", 0.1667, 0.1667, 0.2508], ["H", 0.3333, 0.5, 0.2508], ["H", 0.5, 0.8333, 0.2508], ["H", 0.6667, 0.6667, 0.2508], ["H", 0.6667, 0.1667, 0.2508], ["H", 0.8333, 0.5, 0.2508], ["H", 0.0, 0.8333, 0.2508], ["H", 1.0, 0.3333, 0.2508], ["O", 0.1285, 0.636, 0.7064], ["O", 0.8455, 0.9831, 0.6638], ["O", 0.376, 0.14, 0.8968], ["O", 0.5362, 0.6491, 0.7021], ["O", 0.6361, 0.8434, 0.9599], ["O", 0.6728, 0.8178, 0.8448], ["Pr", 0.329, 0.3745, 0.7381], ["O", 0.4686, 0.455, 0.9623], ["O", 0.1858, 0.2155, 0.9109], ["O", 0.0544, 0.4257, 0.9111], ["Pr", 0.0064, 0.6866, 0.6534], ["O", 0.6918, 0.0425, 0.7738], ["Si", 0.1313, 0.3907, 0.799], ["O", 0.4634, 0.5455, 0.8516], ["O", 0.8548, 0.3783, 0.7326], ["Pr", 0.9285, 0.614, 0.7427], ["Pr", 0.2024, 0.1387, 0.6722], ["O", 0.3277, 0.6402, 0.6209], ["Pr", 0.9777, 0.7546, 0.8687], ["Si", 0.5433, 0.2601, 0.897], ["Si", 0.6303, 0.6506, 0.8438], ["O", 0.1253, 0.1255, 0.7224], ["O", 0.661, 0.7316, 0.7529], ["O", 0.5064, 0.8708, 0.6694], ["O", 0.1657, 0.8825, 0.8034], ["O", 0.1994, 0.5312, 0.6663], ["O", 0.8149, 0.1297, 0.623], ["O", 0.1365, 0.9061, 0.7495], ["O", 0.4309, 0.1349, 0.8322], ["Si", 0.527, 0.9605, 0.7658], ["O", 0.0478, 0.5856, 0.8678], ["O", 0.0478, 0.7448, 0.9175], ["O", 0.1861, 0.8498, 0.6224], ["O", 0.2136, 0.4641, 0.87], ["O", 0.6103, 0.3888, 0.8146], ["O", 0.5134, 0.9436, 0.7328], ["Si", 0.5108, 0.3408, 0.9515], ["Pr", 0.9201, 0.1765, 0.7385], ["Pr", 0.9535, 0.0904, 0.9297], ["O", 0.337, 0.0231, 0.6656], ["O", 0.007, 0.9916, 0.9614], ["O", 0.1012, 0.3682, 0.7102], ["Pr", 0.5996, 0.4374, 0.6628], ["O", 0.6593, 0.3631, 0.9639], ["Si", 0.0606, 0.4554, 0.8775], ["O", 0.3627, 0.6638, 0.9635], ["O", 0.1143, 0.3242, 0.7689], ["O", 0.9305, 0.4368, 0.6801], ["Si", 0.2402, 0.1552, 0.8866], ["Si", 0.3047, 0.4187, 0.8506], ["O", 0.3861, 0.3302, 0.6882], ["Pr", 0.7462, 0.8689, 0.7899], ["Si", 0.111, 0.0437, 0.7519], ["Si", 0.8598, 0.2383, 0.836], ["O", 0.7144, 0.2334, 0.831], ["O", 0.0178, 0.8855, 0.6769], ["Pr", 0.8327, 0.347, 0.9338], ["O", 0.4645, 0.804, 0.7827], ["Pr", 0.2151, 0.0939, 0.82], ["O", 0.1463, 0.0033, 0.8736], ["O", 0.8339, 0.0798, 0.8358], ["Pr", 0.277, 0.4643, 0.9296], ["Si", 0.6798, 0.701, 0.7213], ["O", 0.6591, 0.2963, 0.6884], ["Pr", 0.3169, 0.9425, 0.9275], ["Si", 0.183, 0.5056, 0.6325], ["Si", 0.8029, 0.3205, 0.7015], ["Si", 0.2365, 0.89, 0.7742], ["Si", 0.3234, 0.9982, 0.6326], ["O", 0.7979, 0.1726, 0.6978], ["O", 0.7417, 0.6355, 0.8622], ["O", 0.9305, 0.3072, 0.866], ["O", 0.1417, 0.3264, 0.9611], ["O", 0.8038, 0.8589, 0.7099], ["O", 0.7546, 0.706, 0.6642], ["O", 0.9371, 0.9155, 0.8345], ["O", 0.1684, 0.3585, 0.6231], ["O", 0.8629, 0.643, 0.6206], ["O", 0.7492, 0.601, 0.7162], ["Pr", 0.3851, 0.7568, 0.7088], ["O", 0.1576, 0.8256, 0.9644], ["O", 0.2352, 0.1519, 0.7721], ["O", 0.9905, 0.0214, 0.6196], ["O", 0.5367, 0.3749, 0.9181], ["O", 0.4621, 0.0001, 0.6201], ["O", 0.2156, 0.7368, 0.7641], ["O", 0.3033, 0.1275, 0.6213], ["O", 0.5082, 0.4376, 0.7685], ["O", 0.4286, 0.8141, 0.9195], ["O", 0.4635, 0.9459, 0.9641], ["O", 0.6457, 0.3067, 0.6279], ["Si", 0.5846, 0.264, 0.8351], ["O", 0.2998, 0.2767, 0.8623], ["Si", 0.3134, 0.668, 0.7738], ["Si", 0.0115, 0.7023, 0.9499], ["O", 0.3868, 0.1821, 0.9604], ["O", 0.8675, 0.6866, 0.9615], ["O", 0.6349, 0.6297, 0.8099], ["O", 0.0002, 0.5508, 0.9607], ["O", 0.837, 0.1824, 0.9593], ["Si", 0.8343, 0.9498, 0.8532], ["Pr", 0.5384, 0.7016, 0.6511], ["Pr", 0.627, 0.1043, 0.6588], ["O", 0.9768, 0.3325, 0.8126], ["O", 0.8666, 0.972, 0.8858], ["O", 0.6032, 0.3256, 0.8673], ["O", 0.226, 0.5613, 0.7989], ["O", 0.6226, 0.1927, 0.9124], ["O", 0.7926, 0.5711, 0.779], ["Si", 0.6342, 0.5009, 0.7902], ["O", 0.9569, 0.0006, 0.7644], ["O", 0.3329, 0.5918, 0.7474], ["Si", 0.0888, 0.4852, 0.6932], ["O", 0.7037, 0.8608, 0.6191], ["Si", 0.484, 0.8178, 0.9506], ["Si", 0.8447, 0.0022, 0.6304], ["Si", 0.8588, 0.8543, 0.6789], ["O", 0.5104, 0.507, 0.6245], ["O", 0.0503, 0.5214, 0.6225], ["O", 0.4053, 0.0003, 0.7743], ["O", 0.2249, 0.3522, 0.8209]]}, "definitions": "The barrier for holes is the channel's valence edge less the insulator's, and that for electrons is the insulator's conduction edge less the channel's. By our own rule, the glass's valence edge passes over one filled level for every 20 anions, which in oxides usually puts it 0.2 to 0.7 eV under the highest, and with nitrogen can put it further. Its conduction edge passes over up to as many empty levels that are spread over fewer than ten atoms.", "run_times": ["r²SCAN and HSE06 on the channel's crystal in our DFT code (4 atoms): 11 s on 16 vCPUs (Intel Xeon).", "melt, quench and vibrations of the glass with PET-MAD, 6 runs (112 atoms): 1,250 to 3,687 s each on 4 vCPUs (AMD EPYC, Intel Xeon).", "r²SCAN relaxation of the glass in our DFT code, 6 runs (112 atoms): 266 to 708 s each on 16 vCPUs (Intel Xeon).", "levels of the glass in our DFT code, once with HSE06 and twice with dielectric-dependent PBE0, 6 runs (112 atoms): 241 to 460 s each on 16 vCPUs (AMD EPYC, Intel Xeon).", "melt and quench of the insulator on the channel with PET-MAD, 10 runs (289 atoms): 926 to 1,959 s each on 16 vCPUs (AMD EPYC, Intel Xeon).", "r²SCAN relaxation of the stack in our DFT code, 10 runs (379 atoms): 460 to 1,160 s each on 16 vCPUs (AMD EPYC, Intel Xeon)."]}